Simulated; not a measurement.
{"formula": "TbCo4B4", "space_group": "P4_2/nmc", "property": "surface energy and work function", "of": {"face": "(0 0 1)", "terminations": ["Tb, with 2 Co at 0.93 Å beneath it as cut", "2 Co, with 2 B at 0.18 Å beneath it as cut"]}, "method": {"name": "r²SCAN on a slab", "program": "our DFT code"}, "notes": ["The slab's two sides differ, so its energy and stress are their means, and any pair of numbers is in the order of the terminations.", "The slab is bare and stoichiometric. A learned potential (PET-OMat) chose its cut and starting positions, from which r²SCAN relaxed it, with its middle held.", "The remaining notes are on the crystal's structure and ground state.", "A real form can lie above another if it is made at high pressure or temperature. DFT can also misrank two forms, as r²SCAN puts rutile above anatase, and hcp Co above bcc.", "Tb is calculated as trivalent, with its 4f electrons held in the core, so their moment and levels are left out. Its PAW file is pslibrary's, regenerated with an added f projector that was set by agreement with VASP.", "r²SCAN puts the magnetic metals Cr, Fe and Co too low in energy beside many of their compounds, so one that has been made can seem unstable, most of all where that element is among its competing phases.", "r²SCAN can give a metal moments that are too large, or that the real one lacks, and can choose the wrong order."], "caution": "Some of these results are doubtful; see the notes after them.", "structure": {"origin_choice": 2, "cell": {"a": 4.998, "c": 6.935}, "sites": [["Tb", "2a", 0.75, 0.25, 0.75], ["Co", "8g", 0.25, 0.5045, 0.6158], ["B", "8g", 0.25, 0.0745, 0.9097]], "relaxed_in": "r²SCAN", "starting_structure": "a calculated one from the Materials Project", "slab": {"atoms": 72, "thickness_A": 13.9, "surface_cell": {"a": 5.0, "b": 9.99, "gamma": 90.0}}}, "values": {"mean_surface_energy_J_per_m2": null, "work_function_eV": null}, "ground_state": {"method": "r²SCAN", "program": "our DFT code", "energy_above_hull_meV_per_atom": 16, "magnetic_order_without_4f_moments": "antiferromagnetic", "kind_of_order_is_decided_in_this_method": false}, "notes_on_the_results": {"notes": ["Those differ slightly, which adds to the error of any difference between the runs, and can by itself fail a check.", "The slab, or the cell that it's set against, may not have kept the crystal's state of spins and orbitals. So its figures are unreliable, and none is given as a value.", "The cut breaks 24.0 Tb–B (2.87 Å), 24.0 Tb–Co (2.81 to 2.96 Å), 16.0 Co–B (2.07 to 2.08 Å) and 16.0 Co–Co (2.54 to 2.55 Å) bonds per nm², for the two new faces together.", "The remaining notes are on the crystal's structure and ground state.", "The crystal lies 16 meV per atom above another structure of this formula, one built by analogy with a form of SmCo₄B₄, in space group P4_2/n.", "The magnetic order is undecided, since the lowest states are too close to rank with confidence.", "In its magnetic order, a distortion strains the crystal by up to 0.4% and shifts atoms by up to 0.04 Å, which is averaged out in the structure that is given."], "on_the_method": {"known_error": "None applies, since it gives no value."}}, "run_times": {"this_property": ["The learned potential PET-OMat, first guess at the structure, which DFT may not use (36 atoms): 16 s on 4 vCPUs (AMD EPYC).", "The learned potential PET-OMat, screening and relaxations of candidate slabs, 5 runs: from 9 s (at most 96 atoms) to 3.8 min (at most 138 atoms, 4 faces) on 16 vCPUs, summing to 8.2 min.", "Our DFT code, r²SCAN relaxation in a fixed cell, 4 runs (spin-polarised, cell with vacuum): from 4.6 min (72 atoms, 32 k-points, 8 steps) to 7.2 min (72 atoms, 40 k-points, 6 steps) on 16 vCPUs, summing to 24 min.", "Our DFT code, r²SCAN single point, 8 runs (spin-polarised): from 2.1 min (36 atoms, 693 k-points) to 13 min (72 atoms, 66 k-points, cell with vacuum) on 16 vCPUs (AMD EPYC), summing to 46 min.", "Our DFT code, r²SCAN relaxation in a fixed cell (72 atoms, 40 k-points, spin-polarised, cell with vacuum, 7 steps): 67 min on 16 vCPUs (AMD EPYC).", "Together these used 39 vCPU-hours.", "These runs were for 5 cuts of its faces together."]}}